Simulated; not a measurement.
{"formula": "CaGeO3", "space_group": "I4_1/a", "property": "point defect", "of": {"defect": "interstitial Ca"}, "method": {"name": "r²SCAN supercell at one k-point, searched from several starting structures in PBEsol, relaxed in VASP, given its energies by single points in our DFT code, corrected for its size, and set against HSE06's band edges", "program": "VASP 6.6.1 for the supercells' structures, with our DFT code for their energies, our DFT code for the band edges and the permittivity, and pydefect 0.10.1 for the correction", "known_error": "This sort of defect wasn't checked systematically, but donors' levels deeper than 0.1 eV were 0.4 eV from measured ones on average, and anion vacancies' 0.6 eV; formation energies were 0.5 eV off for Schottky and Frenkel pairs, nearly all in halides, and a like calculation of neutral oxygen vacancies was 0.8 eV off. All those tests but the oxygen vacancies' had VASP's energies for the supercells, and not our DFT code's. The cells weren't relaxed again in our DFT code, which would usually change the energies only slightly."}, "notes": ["Charges from +2 to 0 were calculated, in a supercell of 80 atoms whose images lie 10.8 Å apart. There, at one mean-value k-point, away from Γ, VASP relaxed seven defect structures with PBEsol, and then, with r²SCAN, the best at each charge that the defect held. A relaxation stops, often at its first step in the second functional, once it is predicted to gain under 4 meV more in the first or 8 meV in the second, and that gain is counted. One that runs out of steps may have up to 50 meV left. The size correction (after Kumagai and Oba) uses a static permittivity of 10.0 to 10.4 by axis.", "Only its likeliest places were calculated, so a lower one may have been missed. Only the nearest neighbours are listed, so longer bonds may be left out. HSE06 often makes so wide a gap too narrow, by a few tenths of an eV or, in the widest, by over 2 eV, so levels may lie further from one edge or both than is given, and one just inside the true gap may be missed. The edges' error also passes into the formation energies of charged states, and of those with a shallow or localised carrier.", "The remaining notes are on the crystal's structure and ground state.", "The measured crystal that matches it was made under high pressure, and may be only metastable at normal pressure.", "The gap in r²SCAN is typically 20 to 30% too narrow, by our tests."], "caution": "Some of these results are doubtful; see the notes after them.", "structure": {"origin_choice": 2, "cell": {"a": 12.519, "c": 12.363}, "sites": [["Ca", "8c", 0, 0, 0], ["Ca", "8e", 0, 0.25, 0.373], ["Ca", "16f", 0.1244, 0.0034, 0.2473], ["Ge", "4a", 0, 0.25, 0.125], ["Ge", "4b", 0, 0.25, 0.625], ["Ge", "8d", 0, 0, 0.5], ["Ge", "16f", 0.1266, 0.0148, 0.7429], ["O", "16f", 0.0305, 0.0666, 0.8292], ["O", "16f", 0.0406, 0.1468, 0.5346], ["O", "16f", 0.0423, 0.4569, 0.3606], ["O", "16f", 0.0677, 0.3332, 0.0331], ["O", "16f", 0.1391, 0.4739, 0.5563], ["O", "16f", 0.1717, 0.0384, 0.0503]], "relaxed_in": "r²SCAN", "starting_structure": "a measured one from the Crystallography Open Database"}, "values": {"host_band_gap_eV": 4.58, "stable_charges": null, "transition_levels": [{"charges": "+2/+1", "above_valence_band_eV": null, "below_conduction_band_eV": null}, {"charges": "+1/0", "above_valence_band_eV": null, "below_conduction_band_eV": null}], "formation_energy_with_fermi_level_at_valence_band_top_eV": {"+2": -1.31, "+1": null, "0": 6.29}, "formation_energy_with_fermi_level_in_mid_gap_eV": 3.26, "growth_for_these_energies": {"favours_the_defect": "most", "chemical_potentials_from_elements_at_0_K_eV": {"Ca": -4.08}, "in_equilibrium_with": ["elemental Ge", "solid Ca₂GeO₄ from the Materials Project"]}, "opposite_growth": {"chemical_potentials_from_elements_at_0_K_eV": {"Ca": -5.98}, "in_equilibrium_with": ["O₂ gas at 1000 K and 1 bar", "solid CaGe₂O₅ from the Materials Project"], "adds_to_formation_energy_eV": 1.9}, "unpaired_electrons": {"+2": 0, "+1": 1, "0": 0}}, "ground_state": {"method": "r²SCAN", "program": "our DFT code", "energy_above_hull_meV_per_atom": 0, "magnetic_order": "none"}, "notes_on_the_results": {"notes": ["Aligned by the mean electrostatic potential, HSE06's valence-band top lies 0.81 eV below r²SCAN's, and its conduction-band bottom 0.34 eV above r²SCAN's, whose gap is 3.42 eV with the supercell's settings. Unless it is said below, a deep level stays put while those edges move, so its depth changes by that edge's shift.", "The formation energies and levels are from single points in our DFT code with r²SCAN, at the same k-point, on the structures that VASP relaxed: the perfect cell's and the defect's at charges of +2 and 0, and also as the trapped electron distorts it. The elements' energies are our DFT code's too, as the chemical potentials are. The structures, the spins, the orbitals that decide which states count and the relaxation that follows a capture are VASP's. So are r²SCAN's own gap and band edges above.", "The charges' crossing (+2/0) lies 3.80 eV above the valence-band top.", "At a charge of +2, it has 5 O at 2.12 to 2.32 Å, and one Ge atom has moved 0.7 Å away from it. At a charge of 0, it has 6 O at 2.08 to 2.46 Å, and one Ge atom has moved 0.9 Å away from it. At a charge of +1 the defect has the localised electron. 33% of its orbital is on one Ge, with 50% in all on four O nearby. The Ge's 4 bonds to O, of 1.78 to 1.81 Å, lengthen by between 0.07 and 0.44 Å. Another bond of 2.00 Å, between one Ge and one O, shortens by 0.16 Å.", "From its element at 0 K, whatever else that would form, it costs 4.08 eV less.", "The following capture's numbers are only for information, and aren't settled, since the energy of one of its two charges isn't. At a charge of +1 the defect can capture a hole from the valence-band top, which frees 3.57 eV. The atoms then move, by 3.4 amu^½ Å in mass-weighted distance, and give 2.04 eV to phonons, so the emission peaks at 1.54 eV. Of that relaxation, 0.35 eV is the correction for the cell's size, mostly for the ions' polarisation beyond it. The motion and its forces are only those within the cell. By the forces that set off that motion, the phonons' mean energy is 53 meV, and so the Huang–Rhys factor is 38. That makes the band 0.78 eV wide at half its height in the cold, and 0.88 eV at 300 K. The two states' parabolas cross 0.29 eV up, which is the classical barrier to capture without light. Any error in HSE06's gap passes into these energies.", "No run was made at a negative charge, since the search stops where PBEsol shows no level of the defect's own for more electrons, so such a state isn't ruled out.", "At a charge of +1 the electron is loosely trapped. In our tests such ones came out up to 1.1 eV deeper than in HSE06, so that charge's energy and levels aren't settled.", "These numbers aren't settled, and are only for information. The charges that came out stable are +2, +1 and 0. With the Fermi level at the valence-band top, the formation energy came out at 2.26 eV at a charge of +1. A localised carrier's energy is from an orbital of the distorted cell without it, and moves with its band edge from r²SCAN to HSE06. Counted from the valence-band top, the runs put the level (+2/+1) at 3.58 eV and the level (+1/0) at 4.03 eV.", "O₂ is taken as no richer than at 1000 K and 1 bar, and all else is at 0 K. With the Fermi level less than 0.66 eV above the valence-band top its energy is below zero, so it would form until it had pushed the Fermi level back."]}, "run_times": {"this_property": ["Our DFT code, r²SCAN single point (80 atoms, 16 k-points): 16 s on 16 vCPUs (AMD EPYC).", "Our DFT code, HSE06 single point (80 atoms, 4 k-points): 3.2 min on 32 vCPUs (AMD EPYC).", "Our DFT code, r²SCAN single point with band energies (80 atoms, 3×3×3 k-mesh, bands at 4 k-points): 24 s on 16 vCPUs (AMD EPYC).", "Our DFT code, r²SCAN DFPT Γ-point phonons, permittivity and Born charges with their ground state (80 atoms, 16 k-points, further k-points of its own for the field's response): 5.7 min on 16 vCPUs (AMD EPYC).", "pydefect, finite-size charge corrections, 14 runs: 2 to 3 s each on 4 vCPUs, summing to 31 s.", "Our DFT code, r²SCAN single point, 4 runs (1 k-point): from 21 s (80 atoms) to 1.9 min (81 atoms, charged cell) on 4 vCPUs (Intel Xeon), summing to 3.2 min.", "Our DFT code, r²SCAN single point with band energies (80 atoms, 3×3×3 k-mesh, bands at 11 k-points): 76 s on 4 vCPUs (Intel Xeon).", "Its runs, timed or not, include those on the perfect crystal, and any on an element, but not those behind its hull of competing phases."]}}